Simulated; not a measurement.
{"formula": "Gd4FeO4Se4", "space_group": "C2/m", "property": "Bader charges", "method": {"name": "r²SCAN, with Bader's analysis of the density", "program": "our DFT code", "known_error": "In our tests on over 100 crystals, our DFT code's and VASP's mean charges of an element differed by 0.01 e in the median, and by about 0.3 e at most, in perchlorates, where our DFT code's match a calculation with all the electrons."}, "notes": ["Sites are numbered by element in the order of the structure's list, and are given only where an element's atoms differ by 0.05 e or more.", "A Bader charge is not an oxidation state: in a salt it's usually smaller, and in an alloy it also counts how the atoms share the space.", "Our own script averages the atoms' charges, and gives any maximum of the density on a bond between two like atoms of a non-metal or metalloid to those atoms.", "Electrons between the atoms, as in an electride, count as an atom's unless the density has a maximum there.", "The remaining notes are on the crystal's structure and ground state.", "Without a U, r²SCAN can turn an insulating sulfide or selenide with moments into a metal, as r²SCAN did GaV₄S₈ in our tests, though most such metals had no gap in HSE06 either.", "r²SCAN can give a metal moments that are too large, or that the real one lacks, and can choose the wrong order."], "caution": "The crystal's structure or ground state is in some doubt; see the notes after the results.", "structure": {"cell": {"a": 15.675, "b": 3.828, "c": 9.905, "beta": 120.04}, "sites": [["Gd", "4i", 0.2186, 0, 0.327], ["Gd", "4i", 0.4816, 0, 0.6855], ["Fe", "2a", 0, 0, 0], ["O", "4i", 0.0469, 0, 0.2211], ["O", "4i", 0.319, 0, 0.5891], ["Se", "4i", 0.1146, 0, 0.6336], ["Se", "4i", 0.3742, 0, 0.9661]], "relaxed_in": "r²SCAN", "starting_structure": "a calculated one from the Open Quantum Materials Database"}, "values": {"mean_charges_e": {"Gd": 2.05, "Fe": 1.4, "O": -1.34, "Se": -1.06}, "charges_of_unlike_sites_e": {"Se1": -1.16, "Se2": -0.96}, "mean_basin_volumes_Å3": {"Gd": 15.7, "Fe": 9.8, "O": 12.2, "Se": 34.0}}, "ground_state": {"method": "r²SCAN", "program": "our DFT code", "energy_above_hull_meV_per_atom": 86, "magnetic_order": "antiferromagnetic"}, "notes_on_the_results": {"notes": ["The remaining notes are on the crystal's structure and ground state.", "Started from a learned potential's guess instead, DFT relaxes the crystal into another form, with space group C2/m and 18.58 Å³ per atom, which is 8 meV per atom lower, and which the energy above the hull doesn't count.", "In its magnetic order, a distortion shifts atoms by up to 0.03 Å, which is averaged out in the structure that is given.", "The ground state's Fermi level lies about 0.4 eV below a gap of about 0.3 eV, with 2 holes between them for every 26 atoms."]}, "run_times": {"this_property": ["Our DFT code, r²SCAN single point with Bader charges (26 atoms, 200 k-points, spin-polarised): 6.6 min on 16 vCPUs (Intel Xeon)."]}}